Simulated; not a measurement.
{"formula": "W2CrIr9", "space_group": "P4/mmm", "property": "magnetocrystalline anisotropy and orbital moments", "method": {"name": "r²SCAN with spin–orbit coupling, in the projected form, by second variation, summed by tetrahedra", "program": "dft", "known_error": "On 20 ferromagnetic metals in our tests, given their measured structures and orders, it had the measured easy direction for 16 and the anisotropy constant within a factor of two for 10, but another order can reverse its sign. r²SCAN has no unique form for spins that can tilt. On 60 random magnets with small cells, in the DFT code but with smearing, older PAW data and coarser k-meshes, the spin–orbit part in its multicollinear form, which we trust less, differed from the projected form's by a median of 21%, and had the other sign for 6. In the projected form, second variation came within 10% of self-consistent runs for 56 of the 58 of those that had both."}, "notes": ["With so heavy an element, second variation can be a third off a self-consistent result.", "The anisotropy is for 0 K, and includes the dipolar energy. We haven't tested the orbital moments against measurements.", "An element's sites are numbered as they come in the structure.", "The remaining notes are on the crystal's structure and ground state.", "r²SCAN puts the magnetic metals Cr, Fe and Co too low in energy beside many of their compounds, so one that has been made can seem unstable, most of all where that element is among its competing phases.", "r²SCAN can give a metal moments that are too large, or that the real one lacks, and can choose the wrong order."], "structure": {"cell": {"a": 3.86, "c": 11.545}, "sites": [["W", "2g", 0, 0, 0.3273], ["Cr", "1a", 0, 0, 0], ["Ir", "1c", 0.5, 0.5, 0], ["Ir", "2e", 0, 0.5, 0.5], ["Ir", "2h", 0.5, 0.5, 0.3341], ["Ir", "4i", 0, 0.5, 0.1687]], "relaxed_in": "r²SCAN", "starting_structure": "a calculated one from the Alexandria database"}, "values": {"anisotropy_constant_MJ_per_m3": 3.64, "anisotropy_energy_meV_per_magnetic_atom": 3.9, "easy_axis": "c", "direction_is_clear_of_the_k_point_error": true, "spin_magnetisation_T": 0.18, "orbital_moments_μB": {"spins along c": {"W": -0.03, "Cr": 0.1, "Ir1": 0.084, "Ir2": 0.001, "Ir3": 0.0, "Ir4": 0.029}, "spins along a": {"W": -0.02, "Cr": 0.063, "Ir1": 0.052, "Ir2": 0.003, "Ir3": 0.006, "Ir4": 0.032}}}, "ground_state": {"method": "r²SCAN", "program": "dft", "energy_above_hull_meV_per_atom": 16, "magnetic_order": "ferromagnetic"}, "notes_on_the_results": {"notes": ["Spin–orbit coupling is added to the collinear state by second variation. In r²SCAN the spin moments within atomic spheres are W 0.15, Cr 2.88, Ir1 −0.17, Ir3 −0.04, Ir4 −0.10 μB.", "The easy axis is c. Spins at right angles to it, along a, cost 3.90 meV per magnetic atom more, so K = 3.64 MJ/m³, to within about 0.27 from the k-points and how they are summed.", "In meV per magnetic atom, the energy along a less that along c is made of +3.36 from spin–orbit coupling in second variation with smearing, +0.57 from removing the smearing and −0.03 from the dipolar fields between the atoms (without a sample's shape). Half the change in each element's spin–orbit energy is W +0.59, Cr −0.26, Ir +3.01. That splits what two elements cause together equally between them, and would add up to the first part if second order were exact.", "Orbital moments are means over a site's atoms, projected on orthogonalised (Löwdin) atomic orbitals, in second variation, and positive where parallel to the atom's spin.", "The anisotropy field 2|K|/M would be 50.9 T and the hardness 11.90, but no field, magnetic hardness or energy product is given as a value where μ₀M is under 0.2 T.", "The dipolar part is summed over the spin density of the run without spin–orbit coupling. It leaves out each atom's field on itself, taking an atom to be all the points that lie nearest to it.", "In its projected form, r²SCAN sees the spin density only along the direction that is being tested, so a tilt of the spins away from that direction has no exchange field.", "The finest k-mesh has 7,776 points. The directions' energies are summed on it by tetrahedra, which have no smearing but converge more slowly with the k-mesh. The density, the spin and orbital moments and the elements' shares have a Gaussian smearing of 0.1 eV. The PAW data and the cutoff, of 627 eV, are the defaults of the DFT code."]}, "run_times": {"this_property": ["r²SCAN single point (12 atoms, 288 k-points, spin-polarised): 28 s on 8 vCPUs (Intel Xeon).", "NumPy and SciPy, dipolar sum over the spin density: 6 s on 8 vCPUs (Intel Xeon).", "r²SCAN single point with force-theorem magnetic anisotropy, continued from the converged state, 2 runs (12 atoms, 288 k-points, spin-polarised): 4.1 min (2,304-point k-mesh for the non-self-consistent bands) and 8.2 min (7,776-point k-mesh for the non-self-consistent bands) on 8 vCPUs (Intel Xeon).", "Together these used 1.7 vCPU-hours."]}}